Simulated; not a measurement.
{"formula": "GaPSe4", "space_group": "P-42c", "property": "relaxed structure and formation energy", "method": {"name": "r²SCAN+rVV10", "program": "dft", "known_error": "On crystals of molecules or chains in our tests, it missed measured formation enthalpies by 0.07 eV per atom and volumes by 3% on average. Its competing phases and elements may have used any of our builds. Put on one zero, their energies agreed within 0.13 meV per atom in nine of ten, but about one magnetic run in fifty ended in another state."}, "notes": ["A learned potential took the relaxation's first steps, and DFT finished it. No distortion of lower symmetry was looked for, except any that an order of spins or orbitals brings, so the crystal may be unstable against one.", "The hull is built from a list of measured and predicted phases of these elements, in the same method. Most of those were relaxed by a learned potential and then loosely by DFT, which in a few left the potential's cell as it was.", "Through its 4 Se, Ga shares edges with 2 P. Through its 4 Se, P shares edges with 2 Ga.", "The gap in r²SCAN+rVV10 is typically 20 to 30% too narrow, by our tests."], "structure": {"cell": {"a": 6.111, "c": 8.85}, "sites": [["Ga", "2a", 0, 0, 0.25], ["P", "2b", 0.5, 0, 0.25], ["Se", "8n", 0.202, 0.2717, 0.6102]], "relaxed_in": "r²SCAN+rVV10", "before_relaxation": {"source": "a calculated one, made by putting other elements into a structure from the Materials Project or the Crystallography Open Database and relaxing it with the learned potential PET-OMat", "space_group": "P-42c", "cell": {"a": 6.245, "c": 9.314}, "sites": [["Ga", "2a", 0, 0, 0.25], ["P", "2b", 0.5, 0, 0.25], ["Se", "8n", 0.1884, 0.2716, 0.6092]]}}, "values": {"formation_energy_eV_per_atom": -0.334, "energy_above_hull_meV_per_atom": 13, "cohesive_energy_eV_per_atom": 3.23, "band_gap_eV": 1.68, "gap_is_direct": false, "least_direct_gap_eV": 1.87, "density_g_per_cm3": 4.19, "volume_Å3_per_atom": 27.54, "magnetic_order": "none", "dimensions_of_bonding": 1, "is_polar": false, "nearest_neighbours_Å": {"P–Se": 2.24, "Ga–Se": 2.41}, "neighbours": {"Ga": "4 Se at 2.41 Å [GaSe₄ tetrahedron, angles 93 to 118°]", "P": "4 Se at 2.24 Å", "Se": "1 P at 2.24 Å and 1 Ga at 2.41 Å (P–Se–Ga 82°)"}, "lowest_mixture_of_other_formulas": [{"formula": "Ga2Se3", "space_group": "Cc", "share_of_atoms": 0.417, "formation_energy_eV_per_atom": -0.694, "structure_is_from": "the Materials Project"}, {"formula": "P2Se7", "space_group": "P-1", "share_of_atoms": 0.375, "formation_energy_eV_per_atom": -0.041, "structure_is_by_analogy": true}, {"formula": "P2Se3", "space_group": "P2_1/c", "share_of_atoms": 0.208, "formation_energy_eV_per_atom": -0.069, "structure_is_by_analogy": true}], "energy_above_that_mixture_meV_per_atom": -15}, "notes_on_the_results": {"notes": ["The strongest bonds, judged by their lengths, form chains, and the shortest contact between those is Se–Se at 3.52 Å.", "The formation energy is relative to α-Ga, black P (measured enthalpies usually start from red P or else from white P, which lies higher) and trigonal Se.", "The crystal lies 13 meV per atom above another structure of this formula, one built by analogy with a form of GaPS₄, in space group P2_1/c. That structure has a formation energy of −0.347 eV per atom and 26.4 Å³ per atom, and is listed with 24 atoms in its primitive cell. On its own mesh of k-points, that structure's gap is 1.6 eV in r²SCAN+rVV10.", "No moments survive from a start with parallel spins.", "The band gap is indirect, from M to Γ. The least direct gap lies at Γ."]}, "run_times": {"relaxation_and_ground_state": ["The learned potential PET-MAD, first guess at the structure, which DFT may not use (12 atoms): 19 s on 4 vCPUs (AMD EPYC).", "r²SCAN+rVV10 single point (12 atoms, 36 k-points, spin-polarised): 16 s on 4 vCPUs (Intel Xeon 6975P-C).", "r²SCAN+rVV10 relaxation, 2 runs (12 atoms): 22 s (108 k-points, 2 steps) and 25 s (36 k-points, 7 steps) on 4 vCPUs.", "r²SCAN+rVV10 single point with band energies, 2 runs (12 atoms, 36 k-points): 27 s (bands at 12 k-points) and 46 s (bands at 42 k-points) on 4 vCPUs (Intel Xeon Platinum 8488C).", "Together these used 10 vCPU-minutes."]}}